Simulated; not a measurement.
{"formula": "HgCd2O3", "space_group": "R-3m", "property": "point defect", "of": {"defect": "interstitial H"}, "method": {"name": "DD-RSH-CAM supercell at one k-point, with the atoms held where r²SCAN left them after a search in PBEsol, and corrected for its size", "program": "VASP 6.6.1, with our DFT code for the band gap and the permittivities, and pydefect 0.10.1 for the correction", "known_error": "Hydrogen's levels were 0.13 eV from measured ones on average in eight semiconductors."}, "notes": ["Charges from +1 to −1 were calculated, in a supercell of 54 atoms whose images lie 10.3 Å apart. There, at one mean-value k-point, away from Γ, VASP relaxed twelve defect structures with PBEsol, and then, with r²SCAN, the best at each charge that the defect held. A relaxation stops, often at its first step in the second functional, once it is predicted to gain under 4 meV more in the first or 8 meV in the second, and that gain is counted. One that runs out of steps may have up to 50 meV left. The size correction (after Kumagai and Oba) uses a static permittivity of 11.8 to 12.6 by axis.", "VASP then ran DD-RSH-CAM on two of the defect's structures and on the perfect cell, with the atoms held. Those are the states that were stable in r²SCAN or might become so, and the hybrid hasn't tested any other charge. The valence-band top is the perfect cell's highest level, moved by r²SCAN's step from its k-point to the true top, and the gap of 2.0 eV is DD-RSH-CAM's by our DFT code. These values leave out spin–orbit coupling, which widens the ground state's gap by 0.03 eV. DD-RSH-CAM's share of exact exchange falls from 100% at short range to 18% at long range, which is the inverse of the crystal's electronic permittivity, and is half way between at 0.4 Å.", "Only its likeliest places were calculated, so a lower one may have been missed. Only the nearest neighbours are listed, so longer bonds may be left out.", "The remaining notes are on the crystal's structure and ground state.", "The gap of an oxide of Zn, Cd, In or tetravalent Sn in r²SCAN is often half the real one."], "caution": "Some of these results are doubtful; see the notes after them.", "values": {"host_band_gap_eV": 1.99, "stable_charges": [1, 0], "transition_levels": [{"charges": "+1/0", "above_valence_band_eV": 1.97, "below_conduction_band_eV": 0.02, "kind": "shallow donor"}]}, "structure": {"cell": {"a": 3.42, "c": 26.827}, "sites": [["Hg", "3a", 0, 0, 0], ["Cd", "6c", 0, 0, 0.2161], ["O", "3b", 0, 0, 0.5], ["O", "6c", 0, 0, 0.0736]], "relaxed_in": "r²SCAN", "starting_structure": "a calculated one from the Alexandria database"}, "ground_state": {"method": "r²SCAN", "program": "our DFT code", "energy_above_hull_meV_per_atom": 7, "magnetic_order": "none"}, "notes_on_the_results": {"notes": ["As the Fermi level rises through the gap, the defect's charge goes from +1 to 0. (+1/0) is shallow: no deeper state of its electron was found, and a hydrogen-like model with a calculated band mass of 0.2 free-electron masses binds it by roughly 0.019 eV. No negative state was found to be stable in the gap.", "Counting from the valence-band top, the study from r²SCAN's energies, in HSE06's gap of 1.3 eV, has (+1/0) shallow, about 0.019 eV from the conduction-band bottom by a hydrogen-like model.", "At a charge of +1, it has 1 O at 0.97 Å.", "In DD-RSH-CAM some of the charge is in a band at a charge of 0, so that state is left out.", "These further numbers aren't settled. A state at a charge of 0 isn't counted, since some of the charge is in a band. If it is counted, then by DD-RSH-CAM's own states, at +1 and 0, (+1/0) lies 0.37 eV inside the conduction band. The energy of so spread an electron depends on the cell. At its one k-point, the perfect crystal's lowest empty level lies 0.91 eV above the conduction-band bottom, and the electron gains up to 0.34 eV by exchange with itself.", "A shallow level's depth isn't the hybrid's own, since the model takes its mass and permittivity from the study in r²SCAN. In our tests on nine oxides of Zn, Cd or main-group metals, DD-RSH-CAM's gap was always wider than the measured one, by 0.7 eV on average. So this gap may be too wide, and levels may lie nearer one edge or both than is given."]}, "run_times": {"this_property": ["Our DFT code, r²SCAN DFPT permittivity and Born charges with their ground state (6 atoms, 512 k-points, 1,352-point k-mesh for the density and further k-points of its own for the field's response): 2.0 min on 16 vCPUs (AMD EPYC).", "Our DFT code, RPA@r²SCAN dielectric matrix at one q-point with its ground state (6 atoms, 16 k-points, 813 empty bands, 150 eV screening cutoff): 11 s on 4 vCPUs (AMD EPYC).", "Our DFT code, DD-RSH-CAM single point (6 atoms, 169 k-points): 32 s on 16 vCPUs (AMD EPYC).", "Our DFT code, DD-RSH-CAM's screened stand-in single point with band energies, 2 runs (6 atoms, 169 k-points): 43 s (bands at 1 k-point) and 56 s (bands at 3 k-points) on 16 vCPUs (AMD EPYC).", "Our DFT code, r²SCAN single point (6 atoms, 98 k-points): 15 s on 4 vCPUs (Intel Xeon).", "Our DFT code, HSE06 single point with band energies, 2 runs (6 atoms, 169 k-points): 24 s (bands at 1 k-point) and 40 s (bands at 3 k-points) on 16 vCPUs (AMD EPYC).", "Our DFT code, r²SCAN single point with band energies (6 atoms, 432 k-points, bands at 4 k-points): 6 s on 4 vCPUs (AMD EPYC).", "Our DFT code, r²SCAN DFPT Γ-point phonons, permittivity and Born charges with their ground state (6 atoms, 512 k-points, 1,352-point k-mesh for the density and further k-points of its own for the field's response): 15 min on 4 vCPUs (Intel Xeon Platinum 8488C).", "pydefect, finite-size charge corrections, 13 runs: 2 to 3 s each on 4 vCPUs, summing to 28 s.", "Its runs, timed or not, include those on the perfect crystal, and the semilocal search for the defect's structures."]}}